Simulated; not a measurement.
{"formula": "MgAg3Al", "space_group": "P2_1/c", "property": "electric field gradients and quadrupole couplings", "method": {"name": "r²SCAN", "program": "dft", "known_error": "In our tests on 74 crystals, 83 quadrupole couplings of various elements lay typically 10% from the measured ones, and within 25% four times in five, though small ones can be far off."}, "notes": ["The gradients are for atoms at rest. Vzz is the tensor's principal value of largest size. A coupling is the size of eQVzz/h, for the isotope's tabulated quadrupole moment Q (Stone, IAEA, INDC(NDS)-0833, 2021). A site's number counts its element's sites in the structure's order."], "caution": "Some of these results are doubtful; see the notes after them.", "structure": {"cell": {"a": 7.53, "b": 5.124, "c": 9.567, "beta": 112.57}, "sites": [["Mg", "4e", 0.2413, 0.1572, 0.0065], ["Ag", "4e", 0.0479, 0.1594, 0.2052], ["Ag", "4e", 0.1591, 0.6576, 0.0973], ["Ag", "4e", 0.4516, 0.1721, 0.8152], ["Al", "4e", 0.3456, 0.656, 0.8854]], "relaxed_in": "r²SCAN", "starting_structure": "a calculated one from the Alexandria database"}, "values": {"sites": {"Mg": {"Vzz_1e21_V_per_m2": -0.23, "asymmetry": 0.77, "isotope": "25Mg", "quadrupole_coupling_size_MHz": 1.1, "highest_NQR_line_MHz": 0.302}, "Ag1": {"Vzz_1e21_V_per_m2": -2.37, "asymmetry": 0.76}, "Ag2": {"Vzz_1e21_V_per_m2": 2.89, "asymmetry": 0.39}, "Ag3": {"Vzz_1e21_V_per_m2": 2.97, "asymmetry": 0.43}, "Al": {"Vzz_1e21_V_per_m2": 0.57, "asymmetry": 0.91, "Vzz_axis": "at 58° to its shortest bond (to Ag)", "isotope": "27Al", "quadrupole_coupling_size_MHz": 2.01, "highest_NQR_line_MHz": 0.539}}}, "ground_state": {"method": "r²SCAN", "program": "dft", "energy_above_hull_meV_per_atom": 23, "magnetic_order": "none"}, "notes_on_the_results": {"notes": ["At Al, a coarser mesh of k-points changes the gradient by 9%.", "By Löwdin's projections, Al's p orbital along the axis of Vzz holds 0.93 electrons, and the two across it 1.03 each on average. These counts move charge from anions to cations, so they compare only between sites with like neighbours, and to about 0.03 electron. In our tests an imbalance of under 0.2 electron followed the gradient poorly.", "At Mg, Ag1, Ag2 and Ag3, a coarser mesh of k-points may change the gradient by up to a quarter, or by 0.04 × 10²¹ V/m² where it is small.", "Where the asymmetry is near 1, Vzz's sign and axis say little."]}, "run_times": {"this_property": ["r²SCAN single point with electric field gradients, 2 runs (20 atoms): 16 s (270 k-points) and 54 s (560 k-points) on 16 vCPUs.", "r²SCAN single point (20 atoms, 270 k-points): 30 s on 16 vCPUs (AMD EPYC).", "Together these used 27 vCPU-minutes."]}}